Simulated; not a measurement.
{"formula": "TiCuZnGa", "space_group": "Pmmm", "property": "orbital make-up of the electronic states", "method": {"name": "r²SCAN, with Löwdin's projections of the states", "program": "our DFT code", "known_error": "In our tests on 61 crystals, our DFT code and VASP agreed within 0.05 eV on a centre and 1 point on a share nine times in ten, but another choice of orbitals often changes a share by 10 to 60% of itself, and typically moves a centre by 0.1 eV, or by 0.3 for an early metal's d and 0.7 for a metal's p."}, "notes": ["Our DFT code projects the states on free atoms' orbitals, made orthogonal by Löwdin's method, and our own script averages over energy, so counts and shares are approximate.", "A shell's centre is the mean energy of the middle 80% of its filled states, over all its element's atoms, and its marks are the means around their 10% and 90% points. Its count includes its share of the bonds, so a formally empty shell has one too.", "In our tests against measurement (in arXiv:1505.05245 and arXiv:2007.11150), r²SCAN put the d states of Zn and Cd 1.6 to 3.2 eV too high.", "Energies are from the Fermi level, and states are counted down to −12 eV, or −17 for Ti 3d, Zn 3d, Ga 4s and Ga 4p. A shell may have gaps between its marks, so its centre is a mean and needn't be a level. Weight in a distant band can pull a mark far out, and the centre too.", "Densities of states are of both spins, and are converged to about 5%, except beside narrow peaks and in dips. Those at the Fermi level are averaged over about 0.1 eV, so beside a steep edge they take in its tail.", "The rest of the states lies in shells that aren't named, such as most elements' outer s, or in no orbital, as between the atoms. Most metals' empty p shells aren't projected on, so their neighbours' counts and shares take in part of that weight."], "caution": "The crystal's structure or ground state is in some doubt; see the notes after the results.", "structure": {"cell": {"a": 3.784, "b": 3.79, "c": 3.946}, "sites": [["Ti", "1a", 0, 0, 0], ["Cu", "1g", 0, 0.5, 0.5], ["Zn", "1d", 0.5, 0, 0.5], ["Ga", "1f", 0.5, 0.5, 0]], "relaxed_in": "r²SCAN", "starting_structure": "a calculated one from the Alexandria database"}, "values": {"filled_shells": {"Ti 3d": {"electrons_per_atom": 3.1, "centre_eV": -1.5, "lower_mark_eV": -5.0, "upper_mark_eV": -0.2}, "Cu 3d": {"electrons_per_atom": 9.7, "centre_eV": -3.13, "lower_mark_eV": -3.9, "upper_mark_eV": -2.0}, "Zn 3d": {"electrons_per_atom": 9.9, "centre_eV": -7.35, "lower_mark_eV": -7.6, "upper_mark_eV": -7.0}, "Ga 4s": {"electrons_per_atom": 1.4, "centre_eV": -6.61, "lower_mark_eV": -9.1, "upper_mark_eV": -2.1}, "Ga 4p": {"electrons_per_atom": 2.8, "centre_eV": -3.16, "lower_mark_eV": -7.0, "upper_mark_eV": -0.6}}, "states_at_the_fermi_level_per_eV_per_atom": 0.57, "mean_states_per_eV_per_atom_in_ranges_from_the_fermi_level": {"−1.5 to 0 eV": 0.65, "−0.3 to 0 eV": 0.56, "0 to 0.3 eV": 0.55, "0 to 1.5 eV": 0.39}, "shares_at_the_fermi_level_percent": {"Ti 3d": 63, "Ga 4p": 13, "Cu 3d": 10, "Zn 3d": 1, "Ga 4s": 1, "the rest": 12}, "states_at_the_fermi_level_per_eV_per_atom_of_its_element": {"Ti 3d": 1.44, "Cu 3d": 0.22, "Zn 3d": 0.012, "Ga 4s": 0.012, "Ga 4p": 0.3}}, "ground_state": {"method": "r²SCAN", "program": "our DFT code", "energy_above_hull_meV_per_atom": 56, "magnetic_order": "antiferromagnetic", "kind_of_order_is_decided_in_this_method": false}, "notes_on_the_results": {"notes": ["Within 1.5 eV of the Fermi level the density of states, per eV and atom and averaged over about 0.1 eV, is highest (0.80) at −0.45 eV. Within 1.5 eV of the Fermi level it is lowest (0.26) at +1.25 eV.", "The remaining notes are on the crystal's structure and ground state.", "The magnetic order is undecided, since the lowest states are too close to rank with confidence. Only some starts reach its moments, and DFT often gives such a metal moments that the real one lacks, so this one's may not be real."]}, "run_times": {"this_property": ["Our DFT code, r²SCAN single point with density of states (8 atoms, 9×9×9 k-mesh, 17×17×17 k-mesh for the density of states, spin-polarised): 39 s on 16 vCPUs (AMD EPYC)."]}}